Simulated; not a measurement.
{"formula": "Ba3Sc2Ge4O14", "space_group": "C2", "property": "band gap under pressure", "method": {"name": "r²SCAN, from cells of slightly less and more volume with the shape and atoms relaxed, at 0 K", "program": "dft", "known_error": "In our tests of r²SCAN on nine mostly stiff crystals without moments, the gap's dE/d ln V was on average 1.0 eV from the measured one and its dE/dP 7 meV per GPa, though a soft crystal's error per GPa can be many times that."}, "notes": ["The remaining notes are on the crystal's structure and ground state.", "The gap in r²SCAN is typically 20 to 30% too narrow, by our tests."], "structure": {"cell": {"a": 15.1, "b": 8.331, "c": 5.438, "beta": 91.66}, "sites": [["Ba", "2a", 0, 0, 0], ["Ba", "4c", 0.209, 0.6665, 0.9862], ["Sc", "2a", 0, 0.4537, 0], ["Sc", "2b", 0, 0.6641, 0.5], ["Ge", "4c", 0.1258, 0.3338, 0.4705], ["Ge", "4c", 0.1683, 0.9588, 0.5112], ["O", "4c", 0.0612, 0.2683, 0.224], ["O", "4c", 0.0673, 0.6162, 0.199], ["O", "4c", 0.0881, 0.8417, 0.6478], ["O", "4c", 0.0917, 0.4733, 0.687], ["O", "4c", 0.1575, 0.156, 0.6421], ["O", "4c", 0.1746, 0.9543, 0.1981], ["O", "4c", 0.2288, 0.3985, 0.3406]], "relaxed_in": "r²SCAN", "starting_structure": "a guess, made by putting other elements into another crystal's structure, and relaxing or resizing it with learned potentials"}, "values": {"gap_slope_with_pressure_meV_per_GPa": 49.3, "gap_slope_with_log_volume_eV": -4.67, "least_direct_gap_slope_with_log_volume_eV": -4.58, "hydrostatic_bulk_modulus_GPa": 94.7}, "ground_state": {"method": "r²SCAN", "program": "dft", "energy_above_hull_meV_per_atom": 1, "band_gap_eV": 3.67, "magnetic_order": "none"}, "notes_on_the_results": {"notes": ["With 2% less and more volume (steps of 0.02 in ln V), and the shape and atoms relaxed, the pressure changes by +1.98 and −1.81 GPa, which is a bulk modulus of 94.7 GPa. Each 1% of volume changes a by 0.35%, b by 0.33% and c by 0.32%, and the angles too.", "The r²SCAN gap changes by +95 meV when squeezed and by −91 meV when stretched, so dE/d ln V is −4.67 eV and dE/dP is 49.3 meV per GPa.", "The least direct gap changes by +93 meV when squeezed and by −90 meV when stretched, so its dE/d ln V is −4.58 eV and its dE/dP is 48.4 meV per GPa."]}, "run_times": {"this_property": ["r²SCAN relaxation in a fixed cell, 7 runs (23 atoms, 120 k-points): from 36 s (3 steps) to 55 s (6 steps) on 16 vCPUs (AMD EPYC), summing to 5.2 min.", "r²SCAN single point with band energies, 3 runs (23 atoms, bands at 39 k-points): from 14 s (24 k-points) to 19 s (30 k-points) on 16 vCPUs (AMD EPYC), summing to 50 s.", "Together these used 96 vCPU-minutes."]}}